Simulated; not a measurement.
{"formula": "Ba2RhAu", "space_group": "P2_1/m", "property": "plasma frequency and Fermi velocity", "method": {"name": "r²SCAN", "program": "The DFT code and BoltzTraP2 26.3.1", "known_error": "In our tests on 28 metals, its plasma frequencies missed the measured ones by 13% in the median and were mostly too high, most of all in the magnets Fe and FeSn, at 1.7 and 2.6 times the measured."}, "notes": ["BoltzTraP2 interpolated the bands from 13739 irreducible k-points. The sums over the Fermi surface are at 300 K, without spin–orbit coupling. The plasma frequency is Drude's, unscreened. All electrons are taken to have one mean free path λ, which isn't calculated. Correlations that make electrons heavier are left out."], "values": {"plasma_frequency_eV": 1.54, "rms_fermi_velocity_1e5_m_per_s": 4.13, "resistivity_times_mean_free_path_1e-16_ohm_m2": 91.0, "lowest_plasma_frequency_eV": 1.16, "highest_plasma_frequency_eV": 2.04, "resistivity_times_mean_free_path_along_best_axis_1e-16_ohm_m2": 53.4, "resistivity_times_mean_free_path_along_worst_axis_1e-16_ohm_m2": 144}, "structure": {"cell": {"a": 6.456, "b": 4.548, "c": 8.998, "beta": 111.62}, "sites": [["Ba", "2e", 0.1935, 0.25, 0.4191], ["Ba", "2e", 0.7199, 0.25, 0.942], ["Rh", "2e", 0.1522, 0.25, 0.7812], ["Au", "2e", 0.6387, 0.25, 0.2865]], "relaxed_in": "r²SCAN", "starting_structure": "a calculated one from the Alexandria database"}, "ground_state": {"method": "r²SCAN", "program": "dft", "energy_above_hull_meV_per_atom": 25, "magnetic_order": "none"}, "notes_on_the_results": {"notes": ["The plasma frequency is 2.04 eV along b, 1.27 at 20° from a and 1.16 along [101], with a root mean square of 1.54. On their own k-mesh, these sums have 0.16 states per eV and atom at the Fermi level.", "The resistivity times λ is 53.4 × 10⁻¹⁶ Ω m² along b, 137 at 17° from a and 144 at 17° from the normal to the ab plane, with a harmonic mean of 91.0."]}, "run_times": {"this_property": ["r²SCAN single point with band energies, 24 runs (8 atoms, 200 k-points): from 10 s (bands at 248 k-points) to 2.1 min (bands at 1,374 k-points) on 16 vCPUs, summing to 15 min.", "BoltzTraP2, band interpolation and Boltzmann transport, 4 runs (8 atoms, 4 bands): from 3 s (92 irreducible k-points) to 13 s (1,743 irreducible k-points) on 4 vCPUs (Intel Xeon), summing to 24 s.", "BoltzTraP2, band interpolation and Boltzmann transport, 2 runs (8 atoms, 4 bands): 60 s (4,914 irreducible k-points) and 13 min (13,739 irreducible k-points) on 32 vCPUs (AMD EPYC).", "Together these used 11 vCPU-hours."]}}